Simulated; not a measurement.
{"formula": "BaAu2Ge2", "space_group": "P4/nmm", "property": "Mössbauer parameters", "of": {"nucleus": "197Au"}, "method": {"name": "r²SCAN", "program": "dft", "known_error": "Those of linear gold(I) were 11 to 38% too small, and those of square-planar gold(III) up to 1.9 mm/s off, most of all where the measured one is near zero."}, "notes": ["Spin–orbit coupling is left out, which can move the gradients at and beside Au. In our tests it moved some heavy elements' by next to nothing, and Bi's in Bi₂Se₃ by over half.", "The line was fitted to shifts from −1.47 to +2.45 mm/s, so one outside that range may be further off."], "caution": "The crystal's structure or ground state is in some doubt; see the notes after the results.", "values": {"sites": {"Au1": {"isomer_shift_mm_per_s": null, "quadrupole_splitting_mm_per_s": -0.21, "Vzz_1e21_V_per_m2": -1.98, "asymmetry": 0, "Vzz_axis": "along c"}, "Au2": {"isomer_shift_mm_per_s": null, "quadrupole_splitting_mm_per_s": null}}}, "structure": {"origin_choice": 2, "cell": {"a": 4.627, "c": 10.624}, "sites": [["Ba", "2c", 0.25, 0.25, 0.2491], ["Au", "2a", 0.75, 0.25, 0], ["Au", "2c", 0.25, 0.25, 0.6232], ["Ge", "2b", 0.75, 0.25, 0.5], ["Ge", "2c", 0.25, 0.25, 0.8735]], "relaxed_in": "r²SCAN", "starting_structure": "a calculated one from the Open Quantum Materials Database"}, "ground_state": {"method": "r²SCAN", "program": "dft", "energy_above_hull_meV_per_atom": 8, "magnetic_order": "none"}, "notes_on_the_results": {"notes": ["The parameters are for atoms at rest. Velocities are for the γ ray of 77.3 keV. The splitting has the sign of eQVzz, for the ground level's tabulated quadrupole moment Q of +547 mb (Stone, IAEA, INDC(NDS)-0833, 2021). A site's number counts its element's sites in the structure's order.", "At Au1 the isomer shift comes out as +2.63 mm/s.", "At Au2 the isomer shift comes out as +3.64 mm/s.", "At Au2 the calculation gives a quadrupole splitting of 0.00 mm/s, from Vzz = −0.007 along c (towards a neighbouring Ge) and η = 0 (a coarser mesh of k-points changes it by 0.04 mm/s), with Vzz in 10²¹ V/m². The mesh changes the quadrupole splitting by more than its size, so it isn't given as a value.", "By Löwdin's projections in the DFT code, Au1's d orbitals hold 9.61 electrons, and dxy + dx²−y² − (dxz + dyz)/2 − dz² is +0.01, with z along the axis of Vzz; Au2's d orbitals hold 9.54 electrons, and dxy + dx²−y² − (dxz + dyz)/2 − dz² is −0.02, with z along the axis of Vzz. These counts move charge from anions to cations, so they compare only between sites with like neighbours, and to about 0.03 electron. A positive imbalance makes Vzz more positive, but uneven p orbitals, which aren't counted, often outweigh it.", "The isomer shift is against a source in Pt, from the density at the nucleus by a straight line that is fitted to the measured shifts of 12 sites. It misses those by nearly a fifth of their range, so the shift isn't given as a value.", "The remaining notes are on the crystal's structure and ground state.", "Learned potentials relaxed some other structures of this formula and put them higher, and DFT didn't calculate them, so one may still be lower."]}, "run_times": {"this_property": ["r²SCAN single point with electric field gradients (10 atoms, 1,690 k-points): 38 s on 4 vCPUs (Intel Xeon).", "r²SCAN single point with electric field gradients on a coarser k-mesh as a check (10 atoms, 784 k-points): 54 s on 4 vCPUs (Intel Xeon).", "r²SCAN single point (10 atoms, 384 k-points): 25 s on 4 vCPUs (AMD EPYC).", "Together these used 7.8 vCPU-minutes."]}}